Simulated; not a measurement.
{"material": "amorphous SiO₂/largely crystalline HfO₂ with an oxide layer of 50% Ce and 50% Cs, at 3.6×10¹⁴ cations/cm²", "family": "thinner and thicker dipole layers between amorphous silica and largely crystalline hafnia", "design": {"dopant": "Ce", "codopant": "Cs", "share": 50, "cations": 4}, "added_cations_1e14_per_cm2": {"Ce": 1.81, "Cs": 1.81}, "method": "Learned potentials made this structure. NEP89 quenched the two films, and PET-MAD relaxed them, and then, with every mass set to 25 u, melted the middle of the stack at 5000 K, held it at 3200 K for 4.5 ps, cooled it to 1400 K in 9 ps and then to 100 K, and relaxed it. r²SCAN at 500 eV (PAW, Γ point, dipole correction) then relaxed it for up to 12 steps, towards 0.12 eV/Å. Atoms tagged 0 stayed where the potentials put them, and those tagged 2 moved as one body. The undoped stacks' and crystalline oxides' values were calculated beforehand in the DFT code, with the same PAW files. A threshold shift is the vacuum step of a blank, which is the same stack with a layer of HfO₂, less this stack's. The blank's layer has as many cations as this one. What HSE06 adds to the blank is taken from a blank with eight. No cell was tested for whether bonds still join the silica to the hafnia.", "check_against_measurements": "At this dose the method failed its check. With La, Al and Y, mean shifts from the blank were 0.165 V off, where predicting no shift gives 0.166, though the three came out in the measured order. From the stack with no layer, which wasn't the check's zero, they were 0.05 V off. The measured values were interpolated or scaled from other doses, and the other elements and quantities are unchecked at this one. No measured shift was compared for Ce. No measured shift was compared for Cs.", "limits": "There is no silicon channel, gate metal or fixed charge, and the layer was put at the interface by hand. The potentials have no explicit long-range electrostatics. PET-MAD's energies favour large dipoles more than r²SCAN's do, so it probably exaggerates differences between layers. The slab's free faces can set its gap. The melt's height is fixed by an assumed volume for each oxide, which the added thickness mostly repeats.", "note": "This is one small glass. Its step scatters from glass to glass by 0.6 to 1.2 V, depending on the layer, so only the mean of many is a prediction. A state's shares are as the DFT code divides it among the atoms, and another division would give other shares.", "zero_of_the_shifts": "The blank only adds HfO₂ to HfO₂, which should shift nothing, yet its vacuum step lies 0.21 ± 0.05 V from that of the stack with no layer, for an unknown cause. So the zero of these shifts is unsure by about that much, and those from the blank were mostly more negative than the measured ones.", "threshold_shift_of_all_cells_V": {"mean": -0.886, "standard_error": 0.075, "cells": 119, "mean_from_the_stack_with_no_layer": -0.658}, "r2SCAN": {"vacuum_step_hafnia_less_silica_eV": -0.381, "slab_gap_eV": 1.108, "highest_filled_state_shares": {"Si": 0.0, "O": 0.95, "Hf": 0.05, "Ce": 0.0, "Cs": 0.0}, "lowest_empty_state_shares": {"Si": 0.0, "O": 0.03, "Hf": 0.0, "Ce": 0.96, "Cs": 0.0}, "threshold_shift_V": -1.558, "largest_force_left_eV_per_angstrom": 0.061, "dopants": {"Ce": {"effective_coordination_number": 4.84, "oxygen_bond_angstrom": 2.233, "share_of_its_oxygens_on_Si": 0.33, "share_of_its_oxygens_on_Hf": 0.67}, "Cs": {"effective_coordination_number": 7.21, "oxygen_bond_angstrom": 3.243, "share_of_its_oxygens_on_Si": 0.5, "share_of_its_oxygens_on_Hf": 0.62}}, "Si_O_Si_bridges": 45, "oxygens_on_one_Si": 6, "O_O_bonds": 0}, "structure_from_the_learned_potentials": {"cell_angstrom": [10.5, 10.5, 28.0], "elements": "Si O O Si O O O O O O O O O O Si O O O O Si O Si O Si O O O Si O O Si O Si Si O O O O O Si O O Si Si Si Si Si O O O O O O Si Si O O O Si Si Si Si O O O O O O Si Si O O O O O Hf O O Hf Hf O O O Hf Hf O Hf O Hf O O Hf O O O O O O O O O O Hf Hf O Hf O Hf Hf Hf O O Hf O O O O O O O O Hf O O O O O O Hf O O Hf O Hf Hf O Hf O Hf Hf Hf O O O O Ce O Ce Cs O Cs O O", "tags": "011000001100101101111111010100100110011011101011111001101100001100000110122221121212221222111222221221211121111121112211121121211222111122212122111111111", "positions_angstrom": [[5.218, 5.362, 7.906], [1.275, 6.273, 11.671], [8.586, 3.7, 9.326], [4.324, 3.213, 6.017], [1.137, 1.319, 5.832], [6.629, 0.207, 6.035], [0.399, 10.289, 7.987], [4.559, 6.758, 7.347], [3.324, 3.45, 9.887], [1.174, 1.246, 13.084], [2.836, 3.386, 5.375], [2.194, 7.564, 6.562], [0.882, 8.133, 9.798], [7.838, 1.337, 8.152], [1.801, 3.184, 9.329], [9.585, 6.151, 10.044], [4.456, 1.588, 6.145], [9.102, 9.326, 9.782], [3.176, 9.712, 13.047], [8.241, 1.517, 12.086], [5.186, 5.314, 9.522], [4.476, 9.734, 9.329], [3.8, 0.089, 10.535], [5.466, 2.74, 12.996], [0.028, 6.51, 5.414], [8.662, 10.431, 12.287], [10.154, 7.907, 7.568], [0.173, 7.098, 10.845], [5.563, 3.87, 5.14], [4.366, 4.037, 7.439], [0.711, 2.361, 12.022], [4.326, 9.26, 6.194], [7.028, 4.199, 5.842], [9.709, 4.86, 9.031], [9.904, 8.058, 11.918], [3.38, 8.829, 8.559], [7.637, 2.713, 6.051], [5.496, 8.667, 10.016], [5.653, 9.936, 12.281], [1.472, 2.885, 6.111], [2.516, 5.86, 13.903], [7.426, 8.174, 11.663], [5.838, 8.456, 11.594], [0.607, 7.782, 6.244], [1.267, 5.294, 12.981], [0.201, 0.11, 6.365], [8.754, 9.068, 11.377], [5.346, 3.781, 11.713], [9.57, 2.44, 12.192], [5.14, 3.399, 14.411], [0.306, 1.866, 18.97], [1.792, 2.91, 7.703], [9.182, 0.542, 6.054], [4.902, 3.815, 10.146], [7.533, 2.439, 9.294], [9.522, 5.233, 7.464], [5.974, 2.897, 9.309], [1.157, 2.134, 10.441], [10.381, 8.952, 8.8], [7.81, 1.194, 6.55], [5.103, 0.162, 6.587], [3.623, 8.076, 7.133], [0.737, 4.419, 9.381], [7.693, 1.543, 10.6], [5.194, 0.178, 8.194], [0.514, 9.245, 5.53], [6.644, 5.122, 7.137], [0.252, 3.848, 5.638], [9.777, 5.136, 5.876], [4.175, 0.115, 12.132], [1.551, 8.276, 14.716], [8.309, 4.967, 5.155], [0.133, 7.118, 19.013], [5.509, 8.475, 21.035], [5.51, 5.756, 20.85], [2.012, 7.01, 22.432], [2.011, 5.757, 20.85], [5.392, 9.722, 17.254], [0.172, 3.269, 17.531], [5.507, 1.755, 22.424], [3.819, 1.798, 18.402], [3.757, 0.462, 22.788], [4.058, 7.095, 18.541], [7.258, 9.592, 21.321], [0.259, 4.348, 21.338], [2.006, 3.23, 21.042], [3.368, 7.765, 13.802], [7.256, 2.902, 22.858], [9.006, 1.755, 22.426], [9.009, 3.233, 21.045], [1.489, 4.872, 16.849], [5.627, 0.558, 18.676], [7.31, 4.542, 19.258], [7.258, 8.156, 22.854], [2.002, 0.506, 20.837], [9.013, 5.761, 20.856], [9.006, 0.508, 20.837], [2.011, 8.477, 21.034], [0.37, 4.546, 19.163], [0.257, 2.901, 22.859], [5.507, 0.504, 20.836], [4.267, 7.961, 15.466], [3.759, 4.345, 21.331], [2.06, 0.813, 18.684], [5.701, 4.497, 17.153], [0.924, 6.457, 15.568], [3.76, 8.158, 22.853], [2.022, 5.85, 18.699], [8.923, 6.022, 18.665], [7.349, 3.228, 17.642], [9.004, 2.089, 17.128], [7.024, 2.079, 13.036], [5.51, 7.008, 22.433], [3.675, 9.86, 19.189], [3.648, 4.658, 19.148], [1.664, 2.06, 16.744], [7.256, 0.46, 22.793], [3.762, 5.713, 22.805], [3.64, 0.999, 15.283], [7.322, 9.906, 19.216], [7.283, 1.873, 19.061], [3.76, 9.593, 21.317], [8.969, 4.585, 17.232], [4.34, 1.625, 12.62], [7.26, 5.714, 22.811], [9.841, 7.125, 16.51], [9.01, 8.479, 21.043], [0.299, 9.867, 19.25], [8.992, 0.601, 18.695], [5.509, 3.229, 21.039], [0.267, 5.714, 22.814], [2.006, 1.755, 22.425], [1.968, 7.346, 17.212], [3.767, 8.659, 17.367], [5.564, 5.78, 18.727], [7.2, 6.899, 18.309], [0.261, 9.595, 21.319], [0.254, 0.46, 22.794], [9.012, 7.012, 22.439], [0.285, 8.621, 17.651], [7.259, 4.347, 21.336], [5.961, 1.862, 16.899], [3.757, 2.902, 22.854], [0.264, 8.158, 22.852], [1.987, 9.885, 17.163], [4.109, 2.854, 16.441], [0.02, 5.513, 13.991], [1.856, 0.299, 14.896], [7.352, 5.83, 14.539], [9.379, 9.9, 17.112], [7.182, 10.035, 15.144], [4.919, 7.451, 12.446], [1.37, 3.782, 12.466]]}, "structure_after_r2SCAN": {"cell_angstrom": [10.5, 10.5, 28.0], "elements": "Si O O Si O O O O O O O O O O Si O O O O Si O Si O Si O O O Si O O Si O Si Si O O O O O Si O O Si Si Si Si Si O O O O O O Si Si O O O Si Si Si Si O O O O O O Si Si O O O O O Hf O O Hf Hf O O O Hf Hf O Hf O Hf O O Hf O O O O O O O O O O Hf Hf O Hf O Hf Hf Hf O O Hf O O O O O O O O Hf O O O O O O Hf O O Hf O Hf Hf O Hf O Hf Hf Hf O O O O Ce O Ce Cs O Cs O O", "tags": "011000001100101101111111010100100110011011101011111001101100001100000110122221121212221222111222221221211121111121112211121121211222111122212122111111111", "positions_angstrom": [[5.218, 5.362, 7.906], [1.375, 6.225, 11.548], [8.584, 3.71, 9.324], [4.324, 3.213, 6.017], [1.137, 1.319, 5.832], [6.629, 0.207, 6.035], [0.399, 10.289, 7.987], [4.559, 6.758, 7.347], [3.348, 3.449, 9.876], [1.341, 1.176, 13.009], [2.836, 3.386, 5.375], [2.194, 7.564, 6.562], [0.914, 8.136, 9.763], [7.838, 1.337, 8.152], [1.825, 3.164, 9.32], [9.617, 6.148, 10.029], [4.456, 1.588, 6.145], [9.117, 9.315, 9.772], [3.329, 9.649, 13.008], [8.352, 1.488, 12.05], [5.21, 5.303, 9.516], [4.518, 9.701, 9.304], [3.867, 0.032, 10.529], [5.6, 2.703, 12.926], [0.028, 6.51, 5.414], [8.752, 10.398, 12.246], [10.154, 7.907, 7.568], [0.24, 7.074, 10.802], [5.563, 3.87, 5.14], [4.366, 4.037, 7.439], [0.836, 2.271, 11.958], [4.326, 9.26, 6.194], [7.028, 4.199, 5.842], [9.723, 4.848, 9.028], [10.002, 8.035, 11.901], [3.38, 8.829, 8.559], [7.637, 2.713, 6.051], [5.604, 8.649, 9.901], [5.786, 9.867, 12.191], [1.472, 2.885, 6.111], [2.717, 5.748, 13.709], [7.525, 8.101, 11.602], [5.945, 8.399, 11.471], [0.607, 7.782, 6.244], [1.434, 5.211, 12.826], [0.201, 0.11, 6.365], [8.834, 9.026, 11.363], [5.439, 3.754, 11.665], [9.7, 2.378, 12.161], [5.293, 3.397, 14.322], [0.719, 1.71, 18.763], [1.792, 2.91, 7.703], [9.182, 0.542, 6.054], [4.932, 3.797, 10.122], [7.55, 2.439, 9.29], [9.522, 5.233, 7.464], [5.988, 2.874, 9.277], [1.212, 2.042, 10.362], [10.381, 8.952, 8.8], [7.81, 1.194, 6.55], [5.103, 0.162, 6.587], [3.623, 8.076, 7.133], [0.738, 4.379, 9.39], [7.751, 1.542, 10.588], [5.194, 0.178, 8.194], [0.514, 9.245, 5.53], [6.644, 5.122, 7.137], [0.252, 3.848, 5.638], [9.777, 5.136, 5.876], [4.317, 0.062, 12.097], [1.768, 8.131, 14.644], [8.309, 4.967, 5.155], [0.58, 6.974, 18.846], [5.951, 8.297, 20.797], [5.952, 5.578, 20.613], [2.455, 6.833, 22.195], [2.454, 5.579, 20.613], [5.8, 9.536, 17.034], [0.56, 3.105, 17.33], [5.949, 1.577, 22.186], [4.214, 1.622, 18.237], [4.2, 0.284, 22.551], [4.496, 6.913, 18.306], [7.7, 9.415, 21.083], [0.702, 4.17, 21.1], [2.449, 3.052, 20.804], [3.545, 7.668, 13.66], [7.698, 2.724, 22.62], [9.448, 1.577, 22.189], [9.451, 3.056, 20.808], [1.895, 4.682, 16.631], [6.059, 0.381, 18.449], [7.752, 4.374, 19.013], [7.7, 7.979, 22.617], [2.445, 0.329, 20.6], [9.455, 5.583, 20.619], [9.448, 0.33, 20.6], [2.453, 8.299, 20.796], [0.786, 4.391, 18.931], [0.699, 2.724, 22.622], [5.95, 0.326, 20.599], [4.574, 7.809, 15.237], [4.201, 4.167, 21.093], [2.465, 0.634, 18.509], [6.139, 4.346, 16.928], [1.226, 6.256, 15.432], [4.203, 7.981, 22.616], [2.462, 5.675, 18.488], [9.378, 5.872, 18.412], [7.766, 3.052, 17.418], [9.417, 1.902, 16.904], [7.154, 2.061, 13.01], [5.952, 6.831, 22.196], [4.091, 9.675, 18.96], [4.078, 4.468, 18.878], [2.031, 1.898, 16.521], [7.698, 0.283, 22.556], [4.204, 5.536, 22.568], [3.98, 0.886, 15.156], [7.761, 9.733, 18.951], [7.713, 1.704, 18.84], [4.202, 9.416, 21.079], [9.386, 4.397, 16.986], [4.491, 1.577, 12.553], [7.702, 5.536, 22.573], [10.178, 6.896, 16.452], [9.452, 8.302, 20.805], [0.741, 9.71, 19.017], [9.413, 0.428, 18.464], [5.952, 3.051, 20.801], [0.709, 5.536, 22.576], [2.448, 1.577, 22.188], [2.375, 7.157, 17.008], [4.172, 8.489, 17.17], [6.029, 5.626, 18.506], [7.636, 6.742, 18.084], [0.703, 9.417, 21.081], [0.696, 0.282, 22.556], [9.454, 6.834, 22.201], [0.723, 8.452, 17.45], [7.701, 4.17, 21.098], [6.344, 1.704, 16.71], [4.199, 2.725, 22.617], [0.706, 7.98, 22.615], [2.414, 9.723, 16.961], [4.474, 2.745, 16.338], [0.214, 5.4, 13.867], [2.139, 0.243, 14.828], [7.617, 5.706, 14.422], [9.862, 9.751, 16.86], [7.59, 9.743, 15.005], [5.002, 7.368, 12.24], [1.531, 3.7, 12.314]]}, "run_times": ["melt and quench of 2 cells with the learned potential PET-MAD, 64 runs (153 atoms): 3,071 to 5,132 s each on 4 vCPUs (AMD EPYC, Intel Xeon).", "r²SCAN relaxation, 125 runs (153 atoms): 310 to 4,930 s each on 16 vCPUs (AMD EPYC, Intel Xeon).", "HSE06 single point, 4 runs (153 atoms): 398 to 984 s each on 16 vCPUs (AMD EPYC, Intel Xeon).", "r²SCAN relaxation, with no result as it passed its time limit: 21,604 s on 16 vCPUs (AMD EPYC)."]}